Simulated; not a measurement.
{"formula": "CsInGa2Cl8", "space_group": "P-3", "property": "band gap", "method": {"name": "HSE06, without phonons or spin–orbit coupling, but for the values that name the coupling", "program": "dft"}, "notes": ["Coordinates of k are in the reciprocal axes of the conventional cell."], "structure": {"cell": {"a": 6.454, "c": 10.32}, "sites": [["Cs", "1a", 0, 0, 0], ["In", "1b", 0, 0, 0.5], ["Ga", "2d", "1/3", "2/3", 0.2213], ["Cl", "2d", "1/3", "2/3", 0.0099], ["Cl", "6g", 0.0042, 0.3546, 0.2886]], "relaxed_in": "r²SCAN+rVV10", "starting_structure": "a calculated one from the Alexandria database"}, "values": {"band_gap_eV": 4.48, "gap_type": "direct", "valence_top_at": "A", "conduction_bottom_at": "A", "least_direct_gap_eV": 4.48, "band_gap_with_spin_orbit_eV": 4.47}, "ground_state": {"method": "r²SCAN+rVV10", "program": "dft", "energy_above_hull_meV_per_atom": 21, "band_gap_eV": 3.84, "magnetic_order": "none"}, "notes_on_the_results": {"notes": ["The valence bands are as high at a point near k = (0.05, 0.14, 0.5), to within 0.01 eV.", "The gap with spin–orbit coupling is HSE06's, less the 0.01 eV that the coupling takes from the gap in r²SCAN on this structure."], "on_the_method": {"known_error": "In our tests on ten ionic halides to which it gave 4 to 6 eV, HSE06 was 1.1 to 2.6 eV narrower than the measured band gap."}}, "run_times": {"this_property": ["HSE06 single point with band energies (12 atoms, 18 k-points, bands at 4 k-points): 17 s on 16 vCPUs (AMD EPYC).", "r²SCAN single point, 2 runs (12 atoms): 13 s (150 k-points) and 14 s (24 k-points) on 4 vCPUs (Intel Xeon).", "r²SCAN single point with band energies (12 atoms, 24 k-points, bands at 51 k-points): 5 s on 16 vCPUs (AMD EPYC).", "r²SCAN single point with band energies (12 atoms, 24 k-points, bands at 25 k-points): 25 s on 4 vCPUs (Intel Xeon).", "r²SCAN+SOC single point with band energies (12 atoms, 24 k-points, with a search for the band edges over many further k-points): 31 s on 16 vCPUs (Intel Xeon).", "Together these used 18 vCPU-minutes.", "Of these, the runs added for a study of the band edges with spin–orbit coupling (methods run: r²SCAN, r²SCAN+SOC) used 13 vCPU-minutes.", "A calculation may also rest on runs that weren't added for it."]}}